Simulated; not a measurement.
{"formula": "C3H9Cl4SSb", "space_group": "C2/c", "property": "refractive index and optical absorption", "method": {"name": "r²SCAN+rVV10 by independent particles, moved to HSE06's gap, without excitons, local fields, phonons or spin–orbit coupling", "program": "dft", "known_error": "In our tests on 54 crystals with direct gaps over 1.2 eV, it missed the refractive index measured below the gap by 3% on average, while Abbe numbers were about a quarter too high, and absorption near the edge was often only half the measured."}, "notes": ["Local fields would lower the index and the absorption most for light polarised perpendicular to its chains. If p, d or f levels of Sb form a band edge, spin–orbit coupling mixes them, which can shrink the spread between polarisations.", "The onsets share the error of HSE06's gap. In our tests on 150 semiconductors to which it gave 1 to 4 eV, HSE06 missed the measured gap by 0.3 eV on average, and was up to about 1 eV too narrow in ionic ones.", "The remaining notes are on the crystal's structure and ground state.", "The gap in r²SCAN+rVV10 is typically 20 to 30% too narrow, by our tests.", "With spin–orbit coupling a gap in r²SCAN+rVV10 is usually too narrow, so it needn't be nearer the real one than the gap without."], "caution": "Some of these results are doubtful; see the notes after them.", "structure": {"cell": {"a": 12.961, "b": 13.059, "c": 12.114, "beta": 91.28}, "sites": [["Sb", "8f", 0.0419, 0.2142, 0.9286], ["C", "8f", 0.1594, 0.4313, 0.2064], ["C", "8f", 0.1833, 0.0684, 0.2383], ["C", "8f", 0.2341, 0.4383, 0.5473], ["H", "8f", 0.1082, 0.4948, 0.2245], ["H", "8f", 0.1184, 0.1115, 0.2701], ["H", "8f", 0.1269, 0.3822, 0.1419], ["H", "8f", 0.1576, 0.0236, 0.1668], ["H", "8f", 0.1776, 0.3861, 0.2798], ["H", "8f", 0.1783, 0.3839, 0.5787], ["H", "8f", 0.1983, 0.488, 0.4851], ["H", "8f", 0.1982, 0.0998, 0.4849], ["H", "8f", 0.2475, 0.1186, 0.2189], ["S", "8f", 0.2216, 0.0205, 0.8438], ["Cl", "4a", 0, 0, 0], ["Cl", "4c", 0.25, 0.25, 0], ["Cl", "8f", 0.0356, 0.2514, 0.3968], ["Cl", "8f", 0.045, 0.3982, 0.8945], ["Cl", "8f", 0.1292, 0.2051, 0.6755]], "relaxed_in": "r²SCAN+rVV10", "starting_structure": "a measured one from the Crystallography Open Database"}, "values": {"refractive_index_at_long_wavelengths": 1.88, "electronic_permittivity": 3.55, "refractive_index_at_589_nm": 1.95, "refractive_index_at_589_nm_by_polarisation": {"at 25° from c": 1.89, "along b": 1.95, "at 26° from a": 2.02}, "birefringence_at_long_wavelengths": 0.093, "birefringence_at_589_nm": 0.13, "abbe_number": 16, "onset_of_direct_absorption_at_1_per_μm_eV": 3.79, "onset_above_band_gap_eV": 0.0, "onset_of_direct_absorption_at_10_per_μm_eV": 3.84, "direct_absorption_at_589_nm_per_μm": 0, "efficiency_of_an_ideal_solar_cell_0.5_μm_thick_by_direct_absorption_percent": 0.3}, "ground_state": {"method": "r²SCAN+rVV10", "program": "dft", "energy_above_hull_meV_per_atom": 0, "magnetic_order": "none"}, "notes_on_the_results": {"notes": ["Every transition is moved up by 0.53 eV, which makes the least direct gap 3.79 eV, as in HSE06. That is also its band gap.", "The transition across r²SCAN+rVV10's least direct gap, at Γ, is allowed: its Kane energy 2|p|²/m is 2.06 eV, as a mean over polarisations.", "Some polarisation reaches 1 per μm at 3.79 eV, and at 4.03 eV all of them do, a spread of 0.24 eV. The first polarisation lies nearly perpendicular to the bc plane and the last at 19° from c, 80° apart.", "Up to 11 eV, the mean ε₂, smoothed by 0.1 eV, has 5 peaks, of which the lowest in energy and the most prominent are 2.9 at 4.1 eV, 2.9 at 6.5 eV, 2.6 at 8.6 eV and 3.3 at 10.2 eV.", "Spin–orbit coupling, which is left out, narrows the least direct gap by 0.15 eV, and may move the onsets by as much.", "The remaining notes are on the crystal's structure and ground state.", "The ground state's band edges weren't searched for again with spin–orbit coupling, so its gap with that may be too wide."]}, "run_times": {"this_property": ["HSE06 single point with band energies (72 atoms, 4 k-points, bands at 3 k-points): 22 s on 32 vCPUs (AMD EPYC).", "r²SCAN+rVV10 single point with independent-particle optics (72 atoms, 18 k-points, 357 bands, k·p interpolation between the k-points): 68 s on 16 vCPUs (AMD EPYC).", "r²SCAN+rVV10 single point with independent-particle optics (72 atoms, 18 k-points, 1 k-point for the optics, 112 empty bands): 36 s on 16 vCPUs (AMD EPYC).", "Together these used 39 vCPU-minutes."]}}